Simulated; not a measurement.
{"what": "Modifying a surface, as before an etch: added Cl, on bare In₀.₅Ga₀.₅As(110)", "coverage": "24 Cl atoms in the cell, which is 16.5 per nm², or 4 for each (1×1) cell of the unreconstructed face", "series": "The coverage changes, through 2, 4, 6, 8, 12, 16, 18 and 24 in the cell.", "method": "Plane-wave PAW DFT in our DFT code, with a smooth cutoff centred on 570 eV, a Γ-centred 3×3 mesh, a dipole correction, and Gaussian smearing of 0.02 eV, extrapolated to zero. Slabs and gases were relaxed in r²SCAN+rVV10. RPBE, rev-vdW-DF2 and HSE06 are single points on the r²SCAN+rVV10 structures and lattice, and of those only rev-vdW-DF2 has dispersion. The cell keeps the untreated lattice, so a modified layer can be strained. Energies have no zero-point, thermal or spin–orbit terms, and none is a barrier. Each slab's energy had a search for lower electronic states, spin-polarised ones included (a lighter one in HSE06). Each gas is the lowest of a few shapes, in each functional's own lowest spin, which needn't be the measured ground state.", "starting_surface": "Ga₁₅In₁₅As₃₀, over 145.8 Å². The slab was cut from the bulk crystal, with 5 atomic layers and a bare, relaxed back. The lowest 2 are held. The alloy is modelled as ordered, with alternate cube planes of In and Ga, so that the two alternate along the face's chains.", "search": "Basin hopping with short anneals, on the learned potentials PET-MAD-XS and PET-MAD-S (1.6), which have no spin, tried 15,427 structures, with the added atoms on the surface, in its bonds and beneath it. From the lowest, 400 more were tried on another learned potential. In at least one round the lowest there didn't count, as part of its layer had come off or stood too high. The surface's own atoms could move, but none was added or lost. A structure didn't count if a molecule had come off, if two like added atoms had bonded, if one lay among the held atoms, or if it stood over 6 Å above the starting top. DFT calculated 20 of them and relaxed 16, with PET-MAD-S choosing the optimiser's steps. The lowest in this cell needn't be the real surface's form, nor one that it can reach.", "known_errors": "This kind's check against measurements passed for structures, and missed for energies and levels. In r²SCAN+rVV10, 25 bond lengths of adatoms on metals, Si and Ge were off by a mean 1.3% (0.03 Å), and the commonest site was right in all 30 layers, though for I on Ni(100) the lowest structure was a rebuilt one, and not the measured overlayer. It overbound H, O, Cl and I on metals by a mean 12% of the bond to the free atom (0.41 eV in 14 cases, against a mark of 8%), and by 28% in the four with a halogen. On those 14, rev-vdW-DF2 erred by 12% and RPBE by 5%. They take the lowest calculated coverage, which can be below the measured one. In r²SCAN+rVV10, eight changes of a work function, ionisation energy or electron affinity were off by a mean 38% (0.51 eV, against a mark of 25%), and 11 of 12 measured signs were right. The largest error was 87% (2.6 eV), for O on diamond, where the search found a rebuilt layer that the real surface needn't have. No binding energy was checked on a semiconductor. Against nine measured enthalpies of reactions among main-group gases, the bare electronic energies were off by a mean 2% (0.16 eV) in r²SCAN+rVV10, 8% in RPBE, 5% in rev-vdW-DF2 and 2% in HSE06. Against four of tungsten's fluorides, which also lack spin–orbit coupling, r²SCAN+rVV10 overbound by a mean 7% (0.9 eV). Removal energies haven't been checked against measurements, and aren't etch rates. They can jump by several eV between coverages, with how well the hole heals. Of about 1,600 whose remaining atoms another calculation also reached, a fifth were over 10% lower with the rest in its lowest known form. RPBE's removal energies can be far below the others'. In one test each on Si, TiN and HfO₂, relaxing the slabs in RPBE at its own volume raised them by 1, 5 and 19% (up to 0.65 eV), which closed under a fifth of that difference. A second search, twice as hard and from another seed, ended over 0.05 eV a cell above or below the first in 3 of 78 plain overlayers, and in 33 of 76 rebuilt layers. Those 33 differed by a median 3% of the mean reaction energy (0.04 eV), and four by over 10%. On the same structures and one k-point, VASP differed from our DFT code by a mean 0.7% in both 173 reaction energies (0.01 eV) and 100 removal energies (0.03 eV). Lower structures can still have been missed. A rebuilt layer's shift of levels depends on the structure that its search ended in, which all the methods share. In 76 such layers a second search moved it by a mean 22% (0.24 eV) in r²SCAN+rVV10, and by up to 2 eV, with a change of sign. It moved 78 plain overlayers' shifts by a mean 4%, and seven of those by 0.05 to 0.5 eV.", "lowest_structure_in_r²SCAN+rVV10": "Back bonds broken in the cell: 19. Added atoms that lie beneath a neighbour: 8. Atoms other than H, N, O, S and halogens that lie over 1.2 Å from the starting places that they best match: 6 As (up to 3.5 Å; 2 lifted by over 1.5 Å, and at most 1.7), 3 Ga (up to 6.4 Å; 3 lifted by over 1.5 Å, and at most 5.0) and 3 In (up to 1.8 Å). With so many moved, another matching of the atoms could give far fewer broken and new bonds. New bonds among the surface's own atoms: 6 As–As and 1 As–In.", "reaction_energies_eV (negative is downhill)": [{"reaction": "1/2 Cl₂(g) → Cl(surface)", "mean_from_the_starting_surface": {"r²SCAN+rVV10": -1.59, "RPBE": -1.12, "rev-vdW-DF2": -1.44, "HSE06": -1.33}, "methods_on_its_sign": "they agree", "mean_from_18_to_24_in_the_cell": {"r²SCAN+rVV10": -1.34, "RPBE": -0.6, "rev-vdW-DF2": -1.17, "HSE06": -0.98}}, {"reaction": "Cl(g) → Cl(surface)", "mean_from_the_starting_surface": {"r²SCAN+rVV10": -2.9, "RPBE": -2.42, "rev-vdW-DF2": -2.86, "HSE06": -2.63}, "methods_on_its_sign": "they agree"}, {"reaction": "HCl(g) → Cl(surface) + 1/2 H₂(g)", "mean_from_the_starting_surface": {"r²SCAN+rVV10": -0.63, "RPBE": -0.22, "rev-vdW-DF2": -0.58, "HSE06": -0.35}, "methods_on_its_sign": "they agree"}], "taking_off_an_atom": {"about": "The energy to take one atom of the surface into the gas, alone or with ligands from within 5 Å. PET-MAD-S ranked up to 12 unlike atoms that have enough within that reach, mostly with only their own and the nearest others, and DFT relaxed what the easiest of those left behind. That had no further search, so each value is an upper bound on its reaction's energy in this cell. A lone atom was taken from a modified site. Bonds and moves are net changes, since a like atom can drop into the hole. Only these products were tried.", "from_this_surface": [{"leaves_as": "In(g)", "its_unpaired_electrons_in_r²SCAN+rVV10": 1, "energy_eV": {"r²SCAN+rVV10": 4.52, "RPBE": 3.17, "rev-vdW-DF2": 3.86, "HSE06": 4.09}, "methods_on_the_sign": "they agree", "bonds_cut": {"As–In": 2, "In–Cl": 2}, "net_bonds_gained_by_the_rest": {"In–Cl": 1, "As–Cl": 1}, "atoms_tried": 3, "largest_move_of_the_rest_Å": 2.4}, {"leaves_as": "InCl₃(g)", "its_unpaired_electrons_in_r²SCAN+rVV10": 0, "energy_eV": {"r²SCAN+rVV10": 1.83, "RPBE": 0.06, "rev-vdW-DF2": 1.42, "HSE06": 0.93}, "methods_on_the_sign": "they agree", "bonds_cut": {"As–In": 2, "In–Cl": 1, "Ga–Cl": 2, "As–Cl": 1}, "net_bonds_gained_by_the_rest": {"As–Cl": 1, "As–Ga": 1, "Ga–Cl": 1}, "its_ligands": "It had 2 of its 3 ligands, but by the net change it left 1 of those behind, and took 2 from other atoms.", "atoms_tried": 3, "largest_move_of_the_rest_Å": 3.94}, {"leaves_as": "GaCl₃(g)", "its_unpaired_electrons_in_r²SCAN+rVV10": 0, "energy_eV": {"r²SCAN+rVV10": 0.84, "RPBE": -0.26, "rev-vdW-DF2": 0.71, "HSE06": 0.16}, "methods_on_the_sign": "they disagree, though the two with dispersion agree", "bonds_cut": {"Ga–Cl": 1}, "its_ligands": "It had 3 of its 3 ligands already.", "atoms_tried": 3, "largest_move_of_the_rest_Å": 1.55}, {"leaves_as": "AsCl₃(g)", "its_unpaired_electrons_in_r²SCAN+rVV10": 0, "energy_eV": {"r²SCAN+rVV10": 1.68, "RPBE": 0.16, "rev-vdW-DF2": 1.45, "HSE06": 0.88}, "methods_on_the_sign": "they agree", "bonds_cut": {"As–As": 1, "As–Cl": 1, "Ga–Cl": 2}, "net_bonds_gained_by_the_rest": {"Ga–Cl": 2}, "its_ligands": "It had 2 of its 3 ligands, but by the net change it left 1 of those behind, and took 2 from other atoms.", "atoms_tried": 4, "largest_move_of_the_rest_Å": 1.86}], "from_the_starting_surface": [{"leaves_as": "In(g)", "its_unpaired_electrons_in_r²SCAN+rVV10": 1, "energy_eV": {"r²SCAN+rVV10": 4.52, "RPBE": 3.35, "rev-vdW-DF2": 3.91, "HSE06": 4.22}, "methods_on_the_sign": "they agree", "bonds_cut": {"As–In": 3}, "net_bonds_gained_by_the_rest": {"As–As": 1}, "atoms_tried": 2, "largest_move_of_the_rest_Å": 1.39}]}, "the_modified_layer": {"about": "All in r²SCAN+rVV10, as means over each group. For the surface's own atoms, two numbers are the values before and after the modification. Bonds are judged by distance. A back bond joins two of the starting surface's atoms, other than H and terminal groups, and counts as broken once it's 25% longer or another atom has gone into it. ICOHP (more negative for a stronger covalent bond, and not a bond energy) and the bond order ICOBI come from our DFT code's own, still provisional projection, and compare only between bonds of the same elements. Bader's charges are left out where their basins are in doubt. Löwdin's depend on the projection, and show only trends.", "added_atoms": [{"atoms": "8 Cl, bonded to 1 Ga", "height_over_those_Å": 0.83, "Bader_charge_e": -0.57, "Löwdin_charge_e": -0.23, "Cl–Ga": {"length_Å": 2.148, "range_Å": [2.1, 2.26], "ICOHP_eV": -6.73, "ICOBI": 0.89}}, {"atoms": "7 Cl, bonded to 1 Ga and 1 In, with at least one of those over 0.6 Å above it", "height_over_those_Å": 0.26, "Bader_charge_e": -0.6, "Löwdin_charge_e": -0.18, "Cl–Ga": {"length_Å": 2.304, "range_Å": [2.25, 2.45], "ICOHP_eV": -4.63, "ICOBI": 0.59}, "Cl–In": {"length_Å": 2.622, "range_Å": [2.48, 2.76], "ICOHP_eV": -3.04, "ICOBI": 0.44}}, {"atoms": "5 Cl, bonded to 1 As", "height_over_those_Å": 1.09, "Bader_charge_e": -0.45, "Löwdin_charge_e": -0.16, "Cl–As": {"length_Å": 2.188, "range_Å": [2.16, 2.23], "ICOHP_eV": -5.48, "ICOBI": 0.9}}, {"atoms": "3 Cl, bonded to 1 In", "height_over_those_Å": 1.54, "Bader_charge_e": -0.64, "Löwdin_charge_e": -0.33, "Cl–In": {"length_Å": 2.397, "ICOHP_eV": -4.99, "ICOBI": 0.72}}, {"atoms": "1 Cl, bonded to 1 As and 1 In, with at least one of those over 0.6 Å above it", "height_over_those_Å": 0.74, "Bader_charge_e": -0.53, "Löwdin_charge_e": -0.14, "Cl–As": {"length_Å": 2.282, "ICOHP_eV": -4.26, "ICOBI": 0.7}, "Cl–In": {"length_Å": 2.822, "ICOHP_eV": -1.92, "ICOBI": 0.25}}], "lowest_and_highest_added_atom_over_the_starting_top_Å": [-1.18, 5.12], "mean_distance_to_the_nearest_like_added_atom_Å": {"Cl": 3.35}, "the_surface's_atoms": [{"atoms": "1 As, bonded to 2 Cl of the added atoms", "rise_Å": 1.37, "Bader_charge_e": [-0.66, 0.95], "change_of_Löwdin_charge_e": 0.81, "back_bonds_an_atom": {"before": 3.0, "kept": 0.0, "broken": 3.0, "new": {"As": 1.0}}}, {"atoms": "2 lifted As, bonded to 2 Cl of the added atoms", "rise_Å": 1.6, "Bader_charge_e": [-0.65, 0.96], "change_of_Löwdin_charge_e": 0.82, "back_bonds_an_atom": {"before": 3.0, "kept": 0.0, "broken": 3.0, "new": {"As": 1.0}}}, {"atoms": "3 Ga, bonded to 1 Cl of the added atoms", "rise_Å": -0.38, "Bader_charge_e": [0.73, 0.9], "change_of_Löwdin_charge_e": 0.1, "back_bonds_an_atom": {"before": 4.0, "kept": 3.0, "broken": 1.0}, "kept_back_bonds": {"to": "As", "length_Å": [2.478, 2.425], "ICOHP_eV": [-4.81, -5.16], "ICOBI": [0.783, 0.834]}}, {"atoms": "3 lifted Ga, bonded to 4 Cl of the added atoms", "rise_Å": 4.34, "Bader_charge_e": [0.67, 1.65], "change_of_Löwdin_charge_e": 0.45, "back_bonds_an_atom": {"before": 3.0, "kept": 0.0, "broken": 3.0}}, {"atoms": "2 In, bonded to 1 Cl of the added atoms", "rise_Å": -0.12, "Bader_charge_e": [0.79, 1.05], "change_of_Löwdin_charge_e": 0.17, "back_bonds_an_atom": {"before": 4.0, "kept": 3.0, "broken": 1.0}, "kept_back_bonds": {"to": "As", "length_Å": [2.637, 2.617], "ICOHP_eV": [-4.23, -4.33], "ICOBI": [0.744, 0.751]}}, {"atoms": "3 In, bonded to 2 Cl of the added atoms", "rise_Å": 0.48, "Bader_charge_e": [0.76, 1.18], "change_of_Löwdin_charge_e": 0.14, "back_bonds_an_atom": {"before": 3.3, "kept": 2.0, "broken": 1.3, "new": {"As": 0.3}}, "kept_back_bonds": {"to": "As", "length_Å": [2.616, 2.666], "ICOHP_eV": [-4.36, -4.04], "ICOBI": [0.787, 0.713]}}, {"atoms": "1 In, bonded to 3 Cl of the added atoms", "rise_Å": 0.72, "Bader_charge_e": [0.74, 1.23], "change_of_Löwdin_charge_e": 0.13, "back_bonds_an_atom": {"before": 3.0, "kept": 2.0, "broken": 1.0}, "kept_back_bonds": {"to": "As", "length_Å": [2.597, 2.668], "ICOHP_eV": [-4.55, -4.09], "ICOBI": [0.852, 0.72]}}], "broken_back_bonds_in_the_cell": 19}, "levels_eV": {"about": "The edges are the highest filled and lowest empty levels on the mesh, from the vacuum over the top face. The whole slab's are often states of its untreated back, so the upper half's take only levels with a third or more of their weight above about the starting slab's middle, and can jump by 1 eV or more as a level crosses that share. They are a thin slab's, which may be surface states, and aren't the bulk's ionisation energy or electron affinity.", "edges": {"r²SCAN+rVV10": {"before": {"whole_slab": [-5.14, -4.0], "upper_half": [-5.14, -4.0]}, "after": {"whole_slab": [-7.18, -6.0], "upper_half": [-7.3, -6.0]}}, "HSE06": {"before": {"whole_slab": [-5.28, -3.83], "upper_half": [-5.28, -3.83]}, "after": {"whole_slab": [-7.45, -5.91], "upper_half": [-7.63, -5.91]}}}, "rise_of_the_vacuum_level_over_the_held_atoms'_potential": {"r²SCAN+rVV10": 1.94, "RPBE": 1.95, "rev-vdW-DF2": 1.92, "HSE06": 2.06}}, "other_structures": {"others_that_r²SCAN+rVV10_relaxed_to_within_0.01_to_0.2_eV_a_cell": 5, "some_with_other_sites_or_bonds (which needn't be the next lowest)": [{"r²SCAN+rVV10_energy_above_this_one_eV_a_cell": 0.11, "added_atoms": "7 Cl bonded to 1 Ga and 1 In, with at least one of those over 0.6 Å above it; 6 Cl bonded to 1 Ga; 3 Cl bonded to 1 As; 3 Cl bonded to 1 As, with at least one of those over 0.6 Å above it; 3 Cl bonded to 1 In; 1 Cl bonded to 1 Ga and 1 In; 1 Cl bonded to 1 Ga, with at least one of those over 0.6 Å above it. Broken bonds of the surface's own: 18. New ones: 6."}]}, "structure": {"about": "Relaxed in r²SCAN+rVV10, in Cartesian Å, and without its 36 deepest atoms.", "cell": [[10.16, 0.0, 0.0], [-0.061, 14.347, 0.0], [0.0, 0.0, 28.0]], "added": ["Cl 5.73 10.15 16.09", "Cl 3.43 3.80 16.02", "Cl 9.16 12.41 15.63", "Cl 9.10 8.74 15.49", "Cl 6.26 6.76 14.85", "Cl 2.11 13.93 14.35", "Cl 1.20 6.14 14.30", "Cl 1.68 10.44 14.03", "Cl 4.97 1.61 13.73", "Cl 6.41 13.04 13.49", "Cl 9.20 0.94 13.43", "Cl 3.98 8.35 13.19", "Cl 8.34 4.16 12.93", "Cl 1.62 2.93 12.89", "Cl 7.16 9.76 12.87", "Cl 4.05 5.00 12.58", "Cl 9.89 12.36 12.09", "Cl 6.93 6.72 11.41", "Cl 2.25 0.01 10.43", "Cl 9.10 9.43 10.26", "Cl 9.82 2.44 10.23", "Cl 6.58 11.98 10.23", "Cl 3.45 7.07 10.14", "Cl 5.57 4.14 9.78"], "others": ["Ga 7.00 8.78 15.10", "Ga 2.60 4.48 14.22", "Ga 0.06 13.44 14.12", "As 8.79 6.25 12.65", "As 5.01 14.26 12.34", "As 2.11 9.18 12.31", "As 3.30 10.99 11.01", "In 5.56 9.57 10.98", "In 8.76 14.32 10.96", "As 6.61 1.38 10.96", "In 2.09 4.60 10.94", "As 0.25 6.48 10.72", "As 2.56 10.39 8.74", "In 6.72 5.96 8.70", "As 9.34 5.61 8.70", "As 5.93 0.78 8.67", "In 3.32 1.10 8.58", "In 10.11 10.77 8.56", "As 9.34 13.26 8.53", "As 5.99 8.48 8.52", "As 2.55 3.59 8.52", "Ga 0.15 3.40 8.22", "Ga 3.60 8.23 8.20", "Ga 6.95 12.98 8.19"]}, "second_code": {"method": "r²SCAN+rVV10 single points on the same structures, in our DFT code and in VASP (600 eV), in eV. Both use one k-point, so they compare the codes and aren't converged values.", "1/2 Cl₂(g) → Cl(surface)": {"our DFT code": -1.59, "VASP": -1.58}, "taking off InCl₃(g)": {"our DFT code": 1.83, "VASP": 1.84}}, "run_times": ["r²SCAN+rVV10 relaxation of the starting surface in our DFT code, with other functionals' single points (60 atoms): 1,333 s on 16 vCPUs (Intel Xeon).", "r²SCAN+rVV10 relaxations of a gas in our DFT code, with other functionals' single points, 8 runs (1 to 4 atoms): 29 to 690 s each on 8 vCPUs (AMD EPYC, Intel Xeon).", "relaxations with the treatment undone, on the learned potential PET-MAD-S (1.6): 36 s on 16 vCPUs (Intel Xeon Platinum 8259CL).", "r²SCAN+rVV10 relaxations of the surfaces that products leave behind, in our DFT code, with other functionals' single points, 2 runs (59 to 80 atoms): 1,832 to 1,884 s each on 16 vCPUs (AMD EPYC, AMD EPYC 9755).", "HSE06 single points in our DFT code, from r²SCAN+rVV10's states (60 atoms): 88 s on one H200.", "basin hopping on the learned potentials PET-MAD-XS and PET-MAD-S (1.6), 2 runs (84 atoms): 1,202 to 1,865 s each on 16 vCPUs (Intel Xeon).", "relaxations with a learned potential, and not DFT, 2 runs (84 atoms): 22 to 33 s each on one shared H100.", "r²SCAN+rVV10 relaxations of a coverage's candidates in our DFT code, with other functionals' single points (84 atoms): 6,027 s on 16 vCPUs (AMD EPYC).", "r²SCAN+rVV10 relaxations of the surfaces that products leave behind, in our DFT code, with other functionals' single points (80 atoms): 13,020 s on 32 vCPUs (Intel Xeon).", "HSE06 single points in our DFT code, from r²SCAN+rVV10's states (80 atoms): 285 s on one H100.", "single point with r²SCAN+rVV10 in our DFT code, 3 runs (60 to 84 atoms): 167 to 185 s each on 16 vCPUs (AMD EPYC 9755)."]}